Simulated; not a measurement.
{"formula": "CaLaIrCu", "space_group": "Amm2", "property": "Mössbauer parameters", "of": {"nucleus": "193Ir"}, "method": {"name": "r²SCAN", "program": "dft", "known_error": "These runs use's own PAW data, which differ from the ground state's."}, "notes": ["Spin–orbit coupling is left out, which can move the gradients at and beside Ir. In our tests it moved some heavy elements' by next to nothing, and Bi's in Bi₂Se₃ by over half."], "values": {"sites": {"Ir": {"isomer_shift_mm_per_s": 2.31, "quadrupole_splitting_mm_per_s": -4.98, "Vzz_1e21_V_per_m2": -32.3, "asymmetry": 0.03, "Vzz_axis": "along a"}}}, "structure": {"cell": {"a": 4.623, "b": 4.145, "c": 9.944}, "sites": [["Ca", "2a", 0, 0, 0], ["La", "2b", 0.5, 0, 0.2843], ["Ir", "2b", 0.5, 0, 0.5861], ["Cu", "2a", 0, 0, 0.6976]], "relaxed_in": "r²SCAN", "starting_structure": "a calculated one from the Alexandria database"}, "ground_state": {"method": "r²SCAN", "program": "dft", "energy_above_hull_meV_per_atom": 54, "magnetic_order": "none"}, "notes_on_the_results": {"notes": ["The parameters are for atoms at rest. Velocities are for the γ ray of 73 keV. The splitting has the sign of eQVzz, for the ground level's tabulated quadrupole moment Q of +751 mb (Stone, IAEA, INDC(NDS)-0833, 2021).", "By Löwdin's projections in the DFT code, Ir's d orbitals hold 8.26 electrons, and dxy + dx²−y² − (dxz + dyz)/2 − dz² is −0.03, with z along the axis of Vzz. These counts move charge from anions to cations, so they compare only between sites with like neighbours, and to about 0.03 electron. A positive imbalance makes Vzz more positive, but uneven p orbitals, which aren't counted, often outweigh it.", "The isomer shift is against Ir metal, from the density at the nucleus by a straight line that is fitted to the measured shifts of 7 sites. So few sites make the known error itself unsure, and five of them are complex ions, which we calculated in salts of our own choice.", "The remaining notes are on the crystal's structure and ground state.", "Another structure of this formula, one from OQMD in space group Amm2 too but with its atoms arranged differently, lies 50 meV per atom below the crystal."]}, "run_times": {"this_property": ["r²SCAN single point with electric field gradients (4 atoms, 10,368 k-points): 47 s on 16 vCPUs (Intel Xeon).", "r²SCAN single point with electric field gradients on a coarser k-mesh as a check (4 atoms, 4,320 k-points): 1.7 min on 4 vCPUs (Intel Xeon).", "r²SCAN single point (4 atoms, 2,352 k-points): 55 s on 4 vCPUs (Intel Xeon).", "Together these used 23 vCPU-minutes."]}}